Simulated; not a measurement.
{"formula": "PuSe2IBr", "space_group": "P-1", "property": "refractive index and optical absorption", "method": {"name": "r²SCAN+rVV10 by independent particles, moved to HSE06's gap, without excitons, local fields, phonons or spin–orbit coupling", "program": "dft", "known_error": "We have no test on magnets, and in our tests on 54 other crystals with direct gaps over 1.2 eV, it missed the refractive index measured below the gap by 3% on average."}, "notes": ["Spin–orbit coupling, which is left out, splits a partly filled f shell, and may change the gap and this spectrum markedly.", "The onsets share the error of HSE06's gap. We have no test on such magnets, and in our tests on four magnetic dioxides of actinides HSE06 missed the measured gap by 0.3 eV on average.", "The remaining notes are on the crystal's structure and ground state.", "A partly filled 5f shell has several states in r²SCAN, and a calculation can end in one that is up to 0.1 eV per atom above the lowest, with another gap and another ranking of the magnetic orders.", "r²SCAN puts the filled 5f levels of plutonium too high and the empty ones too low, so the real gap may be much wider than r²SCAN's, as it was by 1.5 to 2 eV in our tests of three dioxides.", "r²SCAN+rVV10 can choose the wrong magnetic order, or give one to a crystal that really has none."], "caution": "Some of these results are doubtful; see the notes after them.", "values": {"refractive_index_at_long_wavelengths": 2.72, "electronic_permittivity": 7.39, "refractive_index_at_589_nm": 2.39, "refractive_index_at_589_nm_by_polarisation": {"at 28° from a": 2.1, "at 62° from b": 2.33, "at 48° from c": 2.69}, "birefringence_at_long_wavelengths": 0.374, "birefringence_at_589_nm": 0.589, "abbe_number": null, "onset_of_direct_absorption_at_1_per_μm_eV": 1.05, "onset_above_band_gap_eV": 0.14, "onset_of_direct_absorption_at_10_per_μm_eV": 1.25, "direct_absorption_at_589_nm_per_μm": 8.0, "efficiency_of_an_ideal_solar_cell_0.5_μm_thick_by_direct_absorption_percent": 26.6}, "structure": {"cell": {"a": 7.494, "b": 7.39, "c": 7.447, "alpha": 71.06, "beta": 66.1, "gamma": 61.7}, "sites": [["Pu", "2i", 0.2077, 0.1366, 0.4994], ["Se", "2i", 0.396, 0.9471, 0.824], ["Se", "2i", 0.4507, 0.2453, 0.6393], ["I", "2i", 0.1968, 0.5683, 0.229], ["Br", "2i", 0.0356, 0.8245, 0.7361]], "relaxed_in": "r²SCAN+rVV10", "starting_structure": "a calculated one from the Open Quantum Materials Database"}, "ground_state": {"method": "r²SCAN+rVV10", "program": "dft", "energy_above_hull_meV_per_atom": 28, "magnetic_order": "antiferromagnetic"}, "notes_on_the_results": {"notes": ["Every transition is moved up by 0.40 eV, which makes the least direct gap 0.92 eV, as in HSE06. That is also its band gap, to within 0.02 eV.", "The transition across r²SCAN+rVV10's least direct gap is forbidden or nearly so: its Kane energy 2|p|²/m is under 0.01 eV. No transition at that point up to 3.0 eV higher has a mean Kane energy of 1 eV.", "The polarisations' onsets lie close together: their spread, from where one reaches 1 per μm to where all do, is 0.08 eV.", "Up to 8 eV, the mean ε₂, smoothed by 0.1 eV, has peaks of 6.4 at 1.4 eV, 2.7 at 2.3 eV and 6.3 at 7.0 eV.", "Light of 589 nm lies above the direct gap, so the index there is the real part of a complex one, which we haven't tested and which can change fast with the wavelength. The mean index rises by 0.0738 from 656 to 486 nm, for an Abbe number of 19.0, which doesn't count, since the crystal absorbs at or near those wavelengths.", "Sunlight (AM1.5G) offers 52.1 mA/cm² above the band gap of 0.91 eV, of which a film 500 nm thick on a mirror, with no reflection at its front, absorbs 46.9. With only the radiative loss of a perfect absorber with that gap, a film's efficiency would be 26.6%.", "In a magnet one shift for all transitions is crude, and those within an ion's own shell, which colour many such crystals, are missing. Local fields would lower the index and the absorption most for light polarised perpendicular to its layers. In our tests on four layered semiconductors, that index less the one within the layers was 0.2 to 0.6 too high, so a large birefringence may be half the real one, and a small one many times too small or of the wrong sign. With Pu, spin–orbit coupling could lower the edge by anything from almost nothing to about 1.2 eV, and no value from this spectrum is corrected for that. If p, d or f levels of Pu and I form a band edge, spin–orbit coupling mixes them, which can brighten a weak or forbidden transition, though not one that parity forbids. r²SCAN+rVV10 misplaces the f levels of Pu, so the transitions from or to them are unreliable.", "The remaining notes are on the crystal's structure and ground state.", "The ground state's moments on plutonium are the spins alone, without the orbital moments that spin–orbit coupling brings. The real moments on plutonium, and their order, may be quite different, or they may vanish.", "The ground state's band edges weren't searched for again with spin–orbit coupling, so its gap with that may be too wide."]}, "run_times": {"this_property": ["HSE06 single point with band energies, 2 runs (20 atoms, 18 k-points, bands at 7 k-points, spin-polarised): 49 to 66 min each on 32 vCPUs (Intel Xeon).", "PBEsol+U single point, with its SCF unconverged (20 atoms, 4 k-points, spin-polarised): 98 s on 4 vCPUs (Intel Xeon).", "PBEsol+U single point, 2 runs (20 atoms, 4 k-points, spin-polarised): 31 s to 8.9 min each on 4 vCPUs (Intel Xeon).", "PBEsol+U search for the lowest filling of the orbitals (20 atoms, 4 k-points, spin-polarised, light settings): 9.0 min on 4 vCPUs (Intel Xeon).", "r²SCAN+rVV10 single point with independent-particle optics, 2 runs (20 atoms, 72 k-points, spin-polarised): 6.5 min (1 k-point for the optics, 81 empty bands) and 96 min (161 empty bands, k·p interpolation between the k-points) on 16 vCPUs (Intel Xeon).", "Together these used 90 vCPU-hours."]}}